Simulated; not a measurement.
{"material": "amorphous Hf₂Y₂O₇ on InP", "family": "amorphous insulators on silicon, germanium and other cubic channels", "design": {"channel": "InP", "host": "Hf", "guest": "Y", "share": 0.5, "nitrogen": 0}, "what": "one cell of amorphous Hf₂Y₂O₇", "formula": "Hf18Y18O63", "method": "Quenched from the melt with the learned potential PET-MAD, which also gave the vibrations, and relaxed with its cell in r²SCAN (our DFT code). The gap with vibrations is from one snapshot, so its difference from the gap at rest is noisy. A gap is at Γ. It passes over one filled level for every 20 anions, and up to as many empty ones that are spread over fewer than ten atoms. The optical permittivity is from r²SCAN in VASP.", "check_against_measurements": {"summary": "This method failed its check, against internal photoemission from one group on 12 channels and photoemission from seven groups on silicon. Between channels, a change in the insulator's conduction edge over the channel's valence edge was 0.68 eV off (root mean square), where 0.5 was allowed and predicting no change gives 0.70. A change of insulator was 0.69 eV off for electrons, against 0.64, and 0.87 for holes, against 0.92. Without silica, both were about twice as far off as predicting no change. Against internal photoemission, the conduction edges of insulators other than silica lay 0.5 eV too low on silicon, on average, and 0.5 eV too high on germanium. Barriers for holes were 0.7 eV too high on average, and Al₂O₃'s and HfO₂'s on silicon 0.9 to 2.3 eV too high. Nine of the alloy channels weren't compared, SiGe among them. The channel's gap, which the barrier for electrons subtracts, is unchecked, as are the density, the permittivity and the bonds.", "properties": {}}, "caveats": ["By our own rule, a cell is partly crystallised if its cations' strongest Bragg peak is over half a perfect crystal's. Glassy ones have 0.15 to 0.4 of it, and some lie between.", "The hybrid's gaps of these glasses can miss those of real films by about 2 eV either way. Silica's is 9.9 eV against a measured 8.9 (Afanas'ev and Stesmans, 2000)."], "quench_ps": 13.8, "partly_crystallised": false, "density_g_cm3": 7.058, "optical_permittivity_zz": 3.977, "gap_ev": {"r2scan": 4.405, "hse06": 5.434, "dielectric_dependent_pbe0": 6.195, "dielectric_dependent_pbe0_with_vibrations": 5.75}, "cations": {"Hf": {"anions_around": 6.056, "median_bond_angstrom": 2.078}, "Y": {"anions_around": 6.778, "median_bond_angstrom": 2.31}}, "largest_force_left_ev_angstrom": 0.034, "structure_from_learned_potential": {"lattice_angstrom": [[11.117, 0.0, 0.0], [0.0, 11.117, 0.0], [0.0, 0.0, 11.117]], "sites_fractional": [["Y", 0.8612, 0.5715, 0.1258], ["Y", 0.3655, 0.3711, 0.2401], ["O", 0.2188, 0.366, 0.0853], ["Hf", 0.8529, 0.1475, 0.6052], ["Hf", 0.5707, 0.5504, 0.3656], ["O", 0.184, 0.0623, 0.4558], ["Y", 0.7389, 0.0217, 0.8531], ["Hf", 0.6536, 0.9638, 0.3668], ["O", 0.5224, 0.2869, 0.6486], ["O", 0.1806, 0.7935, 0.7436], ["Y", 0.3513, 0.0257, 0.3416], ["O", 0.5107, 0.3807, 0.3756], ["O", 0.6612, 0.5199, 0.5216], ["Hf", 0.1099, 0.2254, 0.4125], ["O", 0.0721, 0.5643, 0.153], ["O", 0.1503, 0.3688, 0.8505], ["O", 0.9044, 0.5372, 0.3435], ["Y", 0.1099, 0.1926, 0.1214], ["O", 0.5478, 0.1169, 0.3108], ["O", 0.2654, 0.518, 0.321], ["Hf", 0.5678, 0.7739, 0.8541], ["Y", 0.7889, 0.8218, 0.637], ["O", 0.7382, 0.1413, 0.0149], ["O", 0.4773, 0.3102, 0.0873], ["O", 0.7702, 0.4506, 0.7658], ["O", 0.5151, 0.4273, 0.8779], ["O", 0.9479, 0.4767, 0.9519], ["O", 0.2539, 0.2026, 0.2876], ["Hf", 0.427, 0.1422, 0.7042], ["O", 0.3855, 0.8006, 0.9299], ["Y", 0.8582, 0.9426, 0.1334], ["O", 0.9428, 0.7453, 0.7565], ["Hf", 0.8324, 0.7239, 0.3629], ["O", 0.6139, 0.8926, 0.716], ["Hf", 0.861, 0.5995, 0.8322], ["Y", 0.5642, 0.1174, 0.0952], ["Y", 0.5998, 0.2385, 0.4732], ["Y", 0.3509, 0.3183, 0.9278], ["O", 0.0388, 0.8768, 0.5395], ["Hf", 0.0326, 0.9594, 0.3819], ["O", 0.7075, 0.0693, 0.5061], ["O", 0.6688, 0.9398, 0.1881], ["Y", 0.5014, 0.8066, 0.1337], ["Y", 0.8478, 0.4718, 0.5422], ["Hf", 0.13, 0.4981, 0.9899], ["Y", 0.0762, 0.6931, 0.6022], ["O", 0.9665, 0.1243, 0.4504], ["O", 0.2691, 0.227, 0.7155], ["O", 0.7845, 0.2942, 0.5162], ["O", 0.1176, 0.3889, 0.4888], ["O", 0.2958, 0.8094, 0.5216], ["O", 0.596, 0.9165, 0.9626], ["O", 0.1141, 0.6567, 0.4108], ["O", 0.8998, 0.931, 0.9442], ["O", 0.167, 0.9111, 0.9961], ["O", 0.4606, 0.1391, 0.8921], ["Y", 0.2126, 0.957, 0.6224], ["Hf", 0.2951, 0.6728, 0.8219], ["O", 0.4571, 0.6811, 0.7295], ["O", 0.1197, 0.6825, 0.9417], ["Y", 0.1397, 0.7743, 0.1363], ["O", 0.7017, 0.6745, 0.7638], ["O", 0.8794, 0.6776, 0.5298], ["O", 0.0937, 0.0112, 0.7778], ["O", 0.9359, 0.7626, 0.2059], ["O", 0.0436, 0.3174, 0.2723], ["O", 0.8481, 0.9128, 0.3546], ["O", 0.6782, 0.804, 0.4679], ["O", 0.3026, 0.5317, 0.9323], ["O", 0.4868, 0.8793, 0.3514], ["O", 0.8573, 0.9892, 0.6937], ["O", 0.9888, 0.2127, 0.9621], ["O", 0.4036, 0.9912, 0.1156], ["O", 0.1824, 0.8757, 0.3077], ["O", 0.4903, 0.5337, 0.1985], ["O", 0.2288, 0.1458, 0.9599], ["O", 0.015, 0.0399, 0.2078], ["Hf", 0.0847, 0.4966, 0.322], ["Hf", 0.0993, 0.1817, 0.8266], ["O", 0.4239, 0.0515, 0.5431], ["O", 0.7725, 0.1944, 0.764], ["O", 0.3534, 0.9781, 0.7619], ["O", 0.5723, 0.6621, 0.0015], ["Hf", 0.5638, 0.4853, 0.0416], ["O", 0.7017, 0.6445, 0.2678], ["Hf", 0.0448, 0.8584, 0.8641], ["Hf", 0.1354, 0.4088, 0.6734], ["Y", 0.4874, 0.8184, 0.5613], ["Hf", 0.3323, 0.9855, 0.9439], ["O", 0.0173, 0.246, 0.6727], ["O", 0.3239, 0.7327, 0.1936], ["O", 0.2305, 0.5592, 0.6822], ["O", 0.7293, 0.4313, 0.0629], ["Hf", 0.289, 0.703, 0.3686], ["O", 0.4501, 0.6508, 0.4432], ["O", 0.8274, 0.6844, 0.9804], ["Y", 0.815, 0.3081, 0.9196], ["Y", 0.586, 0.4862, 0.7072], ["O", 0.9926, 0.5138, 0.6797]]}, "structure_after_r2scan": {"lattice_angstrom": [[11.024, -0.105, -0.327], [-0.105, 11.149, 0.15], [-0.327, 0.15, 11.155]], "sites_fractional": [["Y", 0.8547, 0.5733, 0.1173], ["Y", 0.3545, 0.3757, 0.2406], ["O", 0.207, 0.3714, 0.0885], ["Hf", 0.8578, 0.1488, 0.606], ["Hf", 0.5648, 0.5485, 0.3607], ["O", 0.1814, 0.0644, 0.4642], ["Y", 0.7503, 0.0122, 0.8465], ["Hf", 0.6472, 0.9606, 0.369], ["O", 0.5406, 0.2963, 0.6529], ["O", 0.1915, 0.7878, 0.755], ["Y", 0.3493, 0.038, 0.3577], ["O", 0.5065, 0.378, 0.376], ["O", 0.6655, 0.5154, 0.5136], ["Hf", 0.106, 0.229, 0.4186], ["O", 0.0663, 0.5672, 0.1556], ["O", 0.1341, 0.3701, 0.856], ["O", 0.8991, 0.5362, 0.3351], ["Y", 0.1021, 0.1935, 0.1271], ["O", 0.546, 0.1175, 0.3095], ["O", 0.2642, 0.5211, 0.3271], ["Hf", 0.636, 0.7426, 0.8613], ["Y", 0.8168, 0.8324, 0.6174], ["O", 0.7329, 0.1265, 0.017], ["O", 0.4663, 0.3129, 0.0919], ["O", 0.7728, 0.4378, 0.7683], ["O", 0.5073, 0.4277, 0.8747], ["O", 0.9384, 0.4721, 0.9582], ["O", 0.2453, 0.2051, 0.2925], ["Hf", 0.4257, 0.1702, 0.7073], ["O", 0.3811, 0.817, 0.9282], ["Y", 0.8328, 0.9466, 0.1241], ["O", 0.9504, 0.744, 0.7477], ["Hf", 0.8256, 0.7199, 0.3531], ["O", 0.6487, 0.8776, 0.7212], ["Hf", 0.873, 0.5868, 0.8142], ["Y", 0.5561, 0.1261, 0.0981], ["Y", 0.5919, 0.2314, 0.4763], ["Y", 0.3365, 0.3251, 0.9293], ["O", 0.037, 0.8764, 0.5432], ["Hf", 0.029, 0.9633, 0.3822], ["O", 0.7128, 0.0558, 0.514], ["O", 0.647, 0.9367, 0.1928], ["Y", 0.4895, 0.8048, 0.1063], ["Y", 0.8521, 0.4699, 0.5313], ["Hf", 0.1213, 0.507, 0.9942], ["Y", 0.0855, 0.6903, 0.6035], ["O", 0.9626, 0.1251, 0.4468], ["O", 0.275, 0.2641, 0.7207], ["O", 0.7847, 0.2905, 0.5129], ["O", 0.1069, 0.3927, 0.4933], ["O", 0.305, 0.8015, 0.5379], ["O", 0.6504, 0.8814, 0.9686], ["O", 0.1154, 0.6583, 0.4113], ["O", 0.9086, 0.9216, 0.9493], ["O", 0.1678, 0.9095, 0.0024], ["O", 0.4509, 0.1532, 0.8962], ["Y", 0.22, 0.9502, 0.6265], ["Hf", 0.3253, 0.6772, 0.8229], ["O", 0.4839, 0.6728, 0.7407], ["O", 0.0772, 0.6885, 0.9536], ["Y", 0.1247, 0.7837, 0.1418], ["O", 0.7231, 0.6584, 0.7214], ["O", 0.89, 0.6757, 0.5181], ["O", 0.134, 0.0142, 0.794], ["O", 0.9148, 0.7606, 0.1931], ["O", 0.0397, 0.3192, 0.2739], ["O", 0.846, 0.909, 0.3522], ["O", 0.6817, 0.793, 0.4595], ["O", 0.292, 0.5448, 0.9391], ["O", 0.4788, 0.894, 0.3909], ["O", 0.8914, 0.9932, 0.7071], ["O", 0.9749, 0.2033, 0.9608], ["O", 0.4099, 0.9924, 0.0911], ["O", 0.1788, 0.8799, 0.3181], ["O", 0.4779, 0.5317, 0.1926], ["O", 0.2204, 0.1564, 0.9682], ["O", 0.0054, 0.0361, 0.2058], ["Hf", 0.0822, 0.4994, 0.3251], ["Hf", 0.0854, 0.1821, 0.834], ["O", 0.4224, 0.11, 0.5358], ["O", 0.7767, 0.1882, 0.7604], ["O", 0.373, 0.9946, 0.7498], ["O", 0.5455, 0.6524, 0.9903], ["Hf", 0.5548, 0.4781, 0.0432], ["O", 0.6914, 0.6378, 0.2568], ["Hf", 0.0462, 0.858, 0.8628], ["Hf", 0.1457, 0.4089, 0.6776], ["Y", 0.5087, 0.7956, 0.5724], ["Hf", 0.3187, 0.9939, 0.9275], ["O", 0.0227, 0.2411, 0.6667], ["O", 0.3185, 0.7441, 0.2011], ["O", 0.2415, 0.5588, 0.6856], ["O", 0.722, 0.4241, 0.0668], ["Hf", 0.2899, 0.7094, 0.3746], ["O", 0.4538, 0.6473, 0.4452], ["O", 0.7883, 0.6649, 0.948], ["Y", 0.8023, 0.3025, 0.9228], ["Y", 0.5905, 0.4831, 0.701], ["O", 0.9958, 0.5132, 0.6822]]}, "run_times": ["r²SCAN and HSE06 on the channel's crystal in our DFT code (8 atoms): 28 s on 16 vCPUs (AMD EPYC).", "melt, quench and vibrations of the glass with PET-MAD, 6 runs (99 atoms): 831 to 927 s each on 4 vCPUs (Intel Xeon).", "r²SCAN relaxation of the glass in our DFT code, 6 runs (99 atoms): 112 to 301 s each on 16 vCPUs (AMD EPYC, Intel Xeon).", "levels of the glass in our DFT code, once with HSE06 and twice with dielectric-dependent PBE0, 6 runs (99 atoms): 342 to 863 s each on 16 vCPUs (AMD EPYC, Intel Xeon).", "melt and quench of the insulator on the channel with PET-MAD, 10 runs (232 atoms): 573 to 1,317 s each on 16 vCPUs (AMD EPYC, Intel Xeon).", "r²SCAN relaxation of the stack in our DFT code, 10 runs (232 atoms): 196 to 885 s each on 16 vCPUs (AMD EPYC, Intel Xeon)."]}